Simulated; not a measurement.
{"formula": "SrPdGaSn", "space_group": "R3m", "property": "orbital make-up of the electronic states", "method": {"name": "r²SCAN, with Löwdin's projections of the states", "program": "our DFT code", "known_error": "In our tests on 61 crystals, our DFT code and VASP agreed within 0.05 eV on a centre and 1 point on a share nine times in ten, but another choice of orbitals often changes a share by 10 to 60% of itself, and typically moves a centre by 0.1 eV, or by 0.3 for an early metal's d and 0.7 for a metal's p."}, "notes": ["Our DFT code projects the states on free atoms' orbitals, made orthogonal by Löwdin's method, and our own script averages over energy, so counts and shares are approximate.", "A shell's centre is the mean energy of the middle 80% of its filled states, over all its element's atoms, and its marks are the means around their 10% and 90% points. Its count includes its share of the bonds, so a formally empty shell has one too.", "Energies are from the Fermi level, and states are counted down to −12 eV, or −17 for Ga 4s, Ga 4p, Sn 5s and Sn 5p. A shell may have gaps between its marks, so its centre is a mean and needn't be a level. Weight in a distant band can pull a mark far out, and the centre too.", "Densities of states are of both spins, and are converged to about 5%, except beside narrow peaks and in dips. Those at the Fermi level are averaged over about 0.1 eV, so beside a steep edge they take in its tail.", "The rest of the states lies in shells that aren't named, such as most elements' outer s, or in no orbital, as between the atoms. Most metals' empty p shells aren't projected on, so their neighbours' counts and shares take in part of that weight.", "The empty d shell of Sr is projected on for the shares, and not for the counts.", "The d shell of Sr is wide enough to take in part of the neighbours' states, so its weight at the Fermi level can be too high.", "These states are calculated without spin–orbit coupling, which would split Sn 5p."], "values": {"filled_shells": {"Pd 4d": {"electrons_per_atom": 9.4, "centre_eV": -3.27, "lower_mark_eV": -4.7, "upper_mark_eV": -2.0}, "Ga 4s": {"electrons_per_atom": 1.3, "centre_eV": -6.12, "lower_mark_eV": -9.0, "upper_mark_eV": -1.5}, "Ga 4p": {"electrons_per_atom": 2.4, "centre_eV": -2.54, "lower_mark_eV": -6.9, "upper_mark_eV": -0.4}, "Sn 5s": {"electrons_per_atom": 1.5, "centre_eV": -7.11, "lower_mark_eV": -9.3, "upper_mark_eV": -2.3}, "Sn 5p": {"electrons_per_atom": 2.9, "centre_eV": -2.42, "lower_mark_eV": -5.8, "upper_mark_eV": -0.4}}, "states_at_the_fermi_level_per_eV_per_atom": 0.42, "mean_states_per_eV_per_atom_in_ranges_from_the_fermi_level": {"−1.5 to 0 eV": 0.57, "−0.3 to 0 eV": 0.51, "0 to 0.3 eV": 0.3, "0 to 1.5 eV": 0.38}, "shares_at_the_fermi_level_percent": {"Sn 5p": 30, "Sr 4d": 23, "Ga 4p": 23, "Pd 4d": 12, "Ga 4s": 4, "Sn 5s": 1, "the rest": 6}, "states_at_the_fermi_level_per_eV_per_atom_of_its_element": {"Sr 4d": 0.39, "Pd 4d": 0.21, "Ga 4s": 0.061, "Ga 4p": 0.39, "Sn 5s": 0.025, "Sn 5p": 0.51}}, "structure": {"cell": {"a": 4.407, "c": 17.721}, "sites": [["Sr", "3a", 0, 0, 0], ["Pd", "3a", 0, 0, 0.1932], ["Ga", "3a", 0, 0, 0.5489], ["Sn", "3a", 0, 0, 0.7965]], "relaxed_in": "r²SCAN", "starting_structure": "a calculated one from the Alexandria database"}, "ground_state": {"method": "r²SCAN", "program": "our DFT code", "energy_above_hull_meV_per_atom": 52, "magnetic_order": "none"}, "notes_on_the_results": {"notes": ["Within 1.5 eV of the Fermi level the density of states, per eV and atom and averaged over about 0.1 eV, is highest (0.88) at −1.35 eV. It stays above half of that from −1.53 to −1.12 eV, which reaches beyond those 1.5 eV. Within 1.5 eV of the Fermi level it is lowest (0.22) at +0.35 eV."]}, "run_times": {"this_property": ["Our DFT code, r²SCAN single point with density of states, 2 runs (4 atoms, 10×10×10 k-mesh, 18×18×18 k-mesh for the density of states): 22 s each on 16 vCPUs (AMD EPYC).", "Of these, the runs added for the analysis of the shells (methods run: r²SCAN) used 5.9 vCPU-minutes.", "Of these, the runs added for the analysis of the Fermi level (methods run: r²SCAN) used 5.9 vCPU-minutes.", "A calculation may also rest on runs that weren't added for it."]}}